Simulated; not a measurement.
{"formula": "CsCaSb", "space_group": "P4/nmm", "property": "relaxed structure and formation energy", "method": {"name": "r²SCAN+rVV10", "program": "dft"}, "notes": ["A learned potential took the relaxation's first steps, and DFT finished it. No distortion of lower symmetry was looked for, except any that an order of spins or orbitals brings, so the crystal may be unstable against one.", "The values with spin–orbit coupling rest on a further run, with no atom moved. All the others leave it out.", "The hull is built from a list of measured and predicted phases of these elements, in the same method. Most of those were relaxed by a learned potential and then loosely by DFT, which in a few left the potential's cell as it was.", "The formation energy is relative to bcc Cs, fcc Ca and rhombohedral Sb.", "Our list of phases has no other structure of this formula, so none was compared.", "The gap in r²SCAN+rVV10 is typically 20 to 30% too narrow, by our tests."], "structure": {"origin_choice": 2, "cell": {"a": 5.408, "c": 8.736}, "sites": [["Cs", "2c", 0.25, 0.25, 0.3666], ["Ca", "2a", 0.75, 0.25, 0], ["Sb", "2c", 0.25, 0.25, 0.8128]], "relaxed_in": "r²SCAN+rVV10", "before_relaxation": {"source": "a calculated one, made by putting other elements into a structure from the Materials Project or the Crystallography Open Database and relaxing it with the learned potential PET-OMat", "space_group": "P4/nmm", "origin_choice": 2, "cell": {"a": 5.448, "c": 8.866}, "sites": [["Cs", "2c", 0.25, 0.25, 0.3623], ["Ca", "2a", 0.75, 0.25, 0], ["Sb", "2c", 0.25, 0.25, 0.8122]]}}, "values": {"formation_energy_eV_per_atom": -1.031, "energy_above_hull_meV_per_atom": 0, "cohesive_energy_eV_per_atom": 2.96, "band_gap_eV": 2.03, "gap_is_direct": false, "least_direct_gap_eV": 2.2, "density_g_per_cm3": 3.83, "volume_Å3_per_atom": 42.58, "magnetic_order": "none", "formation_energy_with_spin_orbit_eV_per_atom": -1.032, "band_gap_with_spin_orbit_eV": 1.95, "least_direct_gap_with_spin_orbit_eV": 2.05, "dimensions_of_bonding": 3, "is_polar": false, "nearest_neighbours_Å": {"Ca–Sb": 3.16, "Cs–Sb": 3.9}, "neighbours": {"Cs": "5 Sb (1 at 3.90 and 4 at 4.13 Å), 4 Ca at 4.19 Å and 4 Cs at 4.48 Å [1 more Sb at 4.84 Å]", "Ca": "4 Sb at 3.16 Å, 4 Ca at 3.82 Å and 4 Cs at 4.19 Å", "Sb": "4 Ca at 3.16 Å and 5 Cs (1 at 3.90 and 4 at 4.13 Å) [1 more Cs at 4.84 Å]"}, "lowest_mixture_of_other_formulas": [{"formula": "Cs3Sb", "space_group": "Pmmn", "share_of_atoms": 0.444, "formation_energy_eV_per_atom": -0.578, "structure_is_from": "our own calculations"}, {"formula": "Ca16Sb11", "space_group": "P-42_1m", "share_of_atoms": 0.429, "formation_energy_eV_per_atom": -1.224, "structure_is_from": "Alexandria"}, {"formula": "Ca5Sb3", "space_group": "Pnma", "share_of_atoms": 0.127, "formation_energy_eV_per_atom": -1.196, "structure_is_from": "the Materials Project"}], "energy_above_that_mixture_meV_per_atom": -97}, "notes_on_the_results": {"notes": ["The relaxed crystal is itself among the listed phases, one built by analogy with a form of RbCaSb.", "No moments survive from a start with parallel spins.", "The band gap is indirect, from a point near k = (0.24, 0.24, 0) to Γ. The least direct gap lies at Γ. Here k is in the reciprocal axes of the conventional cell."], "on_the_method": {"known_error": "On compounds with a large volume per atom in our tests, it missed measured formation enthalpies by 0.06 eV per atom and volumes by 1.7% on average. Its competing phases and elements may have used any of our builds. Put on one zero, their energies agreed within 0.13 meV per atom in nine of ten, but about one magnetic run in fifty ended in another state."}}, "run_times": {"relaxation_and_ground_state": ["The learned potential PET-MAD, first guess at the structure, which DFT may not use (6 atoms): 17 s on 4 vCPUs (Intel Xeon).", "r²SCAN+rVV10 single point, 2 runs (6 atoms, 36 k-points): 6 s and 14 s (spin-polarised) on 4 vCPUs (Intel Xeon).", "r²SCAN+rVV10 relaxation, 2 runs (6 atoms): 10 s (150 k-points, 2 steps) and 12 s (36 k-points, 5 steps) on 4 vCPUs (Intel Xeon).", "r²SCAN+rVV10 single point with band energies, 2 runs (6 atoms, 36 k-points): 5 s (bands at 17 k-points) and 18 s (bands at 44 k-points) on 4 vCPUs (Intel Xeon).", "r²SCAN+rVV10+SOC single point with band energies (6 atoms, 36 k-points, bands at 13 k-points): 4 s on 16 vCPUs (AMD EPYC).", "Together these used 6.5 vCPU-minutes."]}}